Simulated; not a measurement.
{"formula": "FeVCl6", "space_group": "C2/c", "property": "one free layer's structure and bands, and the energy to peel it off the crystal", "method": {"name": "r²SCAN+U+rVV10 (U = 2.5 eV on Fe and 1 eV on V), with HSE06 for the gap that is marked so", "program": "dft", "known_error": "Layers with moments or a Hubbard U are all but untested against measurement, and in our tests of r²SCAN+rVV10 on others its exfoliation energies lay within the wide scatter of measurements for three crystals and 35% under the one measurement for a fourth, the gaps of 11 monolayers were on average a fifth narrower than tunnelling spectra give on a substrate (which itself narrows them), and the ionisation energies of three dichalcogenides were within 0.15 eV of the usual values on a substrate, so that with the narrow gaps their affinities came out 0.4 to 0.6 eV too large, while wide-gap BN's ionisation energy was 1.5 eV too small. Those tests were all without HSE06."}, "notes": ["Here k is in the reciprocal vectors of the layer's cell.", "The layer's gap and levels depend on the Hubbard U, and on the program: in our tests on three such layers, two programs' gaps differed by 0.03 to 0.5 eV.", "The layer's values leave out spin–orbit coupling.", "The free layer keeps the order of spins that it has within the crystal, though the crystal as a whole is antiferromagnetic, and no other was tried.", "The shortest contact between the crystal's layers is Cl–Cl.", "The layer was relaxed with about 14 Å of vacuum between its images, keeping its symmetry, and wasn't tested for distortions or unstable vibrations. Its cell is converged to about 0.3% by its stress, with any steps made between relaxations in fixed cells.", "The space group and the ground state are the bulk crystal's, as are the sizes of the errors in the later notes, though their warnings about the method hold for the layer too.", "The remaining notes are on the crystal's structure and ground state.", "The crystal's structure is within 0.1 Å of space group P-31c.", "In our tests on five chlorides and bromides, the gap in r²SCAN with a U was up to 1.5 eV too narrow.", "r²SCAN+U+rVV10 can choose the wrong magnetic order, or give one to a crystal that really has none.", "With a U, an order of the d orbitals can distort a crystal far more than it really does."], "caution": "Some of these results are doubtful; see the notes after them.", "values": {"exfoliation_energy_meV_per_Å2": 12.4, "exfoliation_energy_meV_per_atom": 50, "layer_band_gap_eV": 1.38, "layer_gap_is_direct": null, "layer_least_direct_gap_within_one_spin_eV": 1.42, "layer_least_direct_gap_at": "k = (0.5, −0.5)", "layer_band_gap_hse06_eV": 2.49, "layer_ionisation_energy_eV": 7.35, "layer_electron_affinity_eV": 5.97, "layer_magnetic_order": "ferrimagnetic", "layer_net_moment_μB_per_formula_unit": 3.0, "layer_thickness_between_outermost_nuclei_Å": 2.76, "layer_strain_when_freed_percent": {"least": 0.1, "greatest": 0.3}, "layer_spacing_in_the_crystal_Å": 5.8, "shortest_contact_between_layers_Å": 3.63}, "structure": {"free_layer": {"layer_group_in_its_standard_setting": "c211", "cell": {"a": 6.08, "b": 6.08, "gamma": 119.82}, "columns": ["element", "x", "y", "height_Å", "moment_within_its_sphere_μB"], "atoms": [["Fe", 0.0045, 0.9955, 0.0, 4.05], ["V", 0.3392, 0.6608, 0.0, -1.73], ["Cl", 0.3084, 0.9658, -1.38, 0.11], ["Cl", 0.668, 0.6851, -1.365, 0.11], ["Cl", 0.026, 0.3283, -1.359, 0.11], ["Cl", 0.6717, 0.974, 1.359, 0.11], ["Cl", 0.3149, 0.332, 1.365, 0.11], ["Cl", 0.0342, 0.6916, 1.38, 0.11]], "relaxed_in": "r²SCAN+U+rVV10 (U = 2.5 eV on Fe and 1 eV on V)"}, "bulk_crystal": {"cell": {"a": 6.077, "b": 10.506, "c": 11.591, "beta": 90.44}, "sites": [["Fe", "4e", 0, 0.0012, 0.25], ["V", "4e", 0, 0.3351, 0.25], ["Cl", "8f", 0.1413, 0.1677, 0.3689], ["Cl", "8f", 0.1772, 0.4889, 0.3675], ["Cl", "8f", 0.1782, 0.1561, 0.8669]], "relaxed_in": "r²SCAN+U+rVV10 (U = 2.5 eV on Fe and 1 eV on V)", "starting_structure": "a calculated one, made by putting other elements into a structure from the Materials Project or the Crystallography Open Database and relaxing it with the learned potential PET-OMat"}}, "ground_state": {"method": "r²SCAN+U+rVV10", "program": "dft", "energy_above_hull_meV_per_atom": 0, "magnetic_order": "antiferromagnetic"}, "notes_on_the_results": {"notes": ["The layer's gap comes out indirect, with its valence top at a point near k = (0.45, −0.13) and its conduction bottom at k = (0.5, −0.5), but by under 0.1 eV, too little for the method to settle.", "In HSE06, by the DFT code, at the same positions and without spin–orbit coupling, the layer's gap is 2.49 eV. The crystal's gap in HSE06 is 2.44 eV.", "Its electrons with a Hubbard U keep the orbitals that they fill in the crystal.", "The remaining notes are on the crystal's structure and ground state.", "The crystal's relaxation began in space group P-31c with 16 atoms in the primitive cell, and didn't keep that symmetry."]}, "run_times": {"this_property": ["r²SCAN+U+rVV10 single point, 7 runs (16 atoms, 48 k-points, spin-polarised): 15 to 58 s each on 16 vCPUs (Intel Xeon), summing to 3.5 min.", "r²SCAN+U+rVV10 single point, 2 runs (8 atoms, 16 k-points, spin-polarised, cell with vacuum): 55 to 57 s each on 4 vCPUs (Intel Xeon).", "r²SCAN+U+rVV10 relaxation in a fixed cell, 4 runs (8 atoms, 16 k-points, spin-polarised, cell with vacuum): from 13 s (4 steps) to 35 s (5 steps) on 16 vCPUs (Intel Xeon), summing to 84 s.", "r²SCAN+U+rVV10 single point with band energies, 2 runs (8 atoms, 16 k-points, spin-polarised, cell with vacuum): 24 s (bands at 25 k-points) and 37 s (bands at 49 k-points) on 16 vCPUs (Intel Xeon).", "HSE06 single point with band energies, 2 runs (bands at 3 k-points, spin-polarised): 82 s (8 atoms, 12 k-points, cell with vacuum) and 2.4 min (16 atoms, 24 k-points) on 16 vCPUs (Intel Xeon).", "Together these used 2.7 vCPU-hours."]}}